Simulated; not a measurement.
{"formula": "CsCaCl3", "space_group": "Pm-3m", "property": "spin–orbit splittings at the band edges", "method": {"name": "r²SCAN with spin–orbit coupling", "program": "dft", "known_error": "In our tests on 11 semiconductors with no atom heavier than tellurium, r²SCAN's split-off energies were typically 5% under the measured ones (in Carrier and Wei, arXiv:cond-mat/0403409), while its gaps are usually too narrow, and its spin splittings have had only one test against measurement (Sakano et al., arXiv:1205.3005)."}, "notes": ["The bands, and so the gap, were made self-consistent with spin–orbit coupling, with no atom moved.", "The crystal has an inversion, which with time reversal keeps every level twofold, so no band's spins are split.", "The remaining notes are on the crystal's structure and ground state.", "The gap of a halide in r²SCAN+rVV10 is typically 25 to 35% too narrow, by our tests."], "values": {"r²SCAN_gap_without_the_coupling_eV": 6.14, "r²SCAN_gap_with_the_coupling_eV": 6.12, "valence_top_at": "R", "conduction_bottom_at": "Γ", "valence_split_off_energy_eV": 0.063, "valence_spin_splitting_meV": 0, "valence_spin_splitting_coefficient_α_eV_Å": 0, "conduction_spin_splitting_meV": 0, "conduction_spin_splitting_coefficient_α_eV_Å": 0}, "structure": {"cell": {"a": 5.367}, "sites": [["Cs", "1a", 0, 0, 0], ["Ca", "1b", 0.5, 0.5, 0.5], ["Cl", "3c", 0, 0.5, 0.5]], "relaxed_in": "r²SCAN+rVV10", "starting_structure": "a calculated one from the Materials Project"}, "ground_state": {"method": "r²SCAN+rVV10", "program": "dft", "energy_above_hull_meV_per_atom": 0, "magnetic_order": "none"}, "notes_on_the_results": {"notes": ["Without the coupling, the valence edge at R is a threefold level. With it, the edge there is fourfold, counting spins, and a twofold level lies 63 meV lower, which is the split-off energy.", "Without the coupling, the conduction edge at Γ is a threefold level. With it, the second pair of levels there lies under 1 meV higher than the first, and the third 11 meV higher. The closest fit to one threefold level has a split-off energy of 11 meV, with the reverse of the coupling's sign in p orbitals. That doesn't count as a value, since without the coupling another level lies only 138 meV beyond it, and may be among those pairs."]}, "run_times": {"this_property": ["r²SCAN single point, 2 runs (5 atoms): 4 s (256 k-points) and 7 s (54 k-points) on 4 vCPUs.", "r²SCAN single point with band energies, 2 runs (5 atoms, 54 k-points): 6 s (bands at 36 k-points) and 7 s (bands at 10 k-points) on 4 vCPUs (AMD EPYC).", "r²SCAN+SOC single point with band energies (5 atoms, 54 k-points, with a search for the band edges over many further k-points): 4 s on 16 vCPUs (AMD EPYC).", "Together these used 2.7 vCPU-minutes."]}}